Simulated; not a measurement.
{"material": "amorphous Sc₀.₆Tb₀.₄O₁.₅ on Si", "family": "amorphous insulators on silicon, germanium and other cubic channels", "design": {"channel": "Si", "host": "Sc", "guest": "Tb", "share": 0.4, "nitrogen": 0}, "what": "one cell of amorphous Sc₀.₆Tb₀.₄O₁.₅", "formula": "Sc24Tb16O60", "method": "Quenched from the melt with the learned potential PET-MAD, which also gave the vibrations, and relaxed with its cell in r²SCAN (our DFT code). The gap with vibrations is from one snapshot, so its difference from the gap at rest is noisy. A gap is at Γ. It passes over one filled level for every 20 anions, and up to as many empty ones that are spread over fewer than ten atoms. The optical permittivity is from r²SCAN in VASP.", "check_against_measurements": {"summary": "This method failed its check, against internal photoemission from one group on 12 channels and photoemission from seven groups on silicon. Between channels, a change in the insulator's conduction edge over the channel's valence edge was 0.68 eV off (root mean square), where 0.5 was allowed and predicting no change gives 0.70. A change of insulator was 0.69 eV off for electrons, against 0.64, and 0.87 for holes, against 0.92. Without silica, both were about twice as far off as predicting no change. Against internal photoemission, the conduction edges of insulators other than silica lay 0.5 eV too low on silicon, on average, and 0.5 eV too high on germanium. Barriers for holes were 0.7 eV too high on average, and Al₂O₃'s and HfO₂'s on silicon 0.9 to 2.3 eV too high. Nine of the alloy channels weren't compared, SiGe among them. The channel's gap, which the barrier for electrons subtracts, is unchecked, as are the density, the permittivity and the bonds.", "properties": {}}, "known_limit": "Where our DFT code holds a lanthanide's 4f shell in the core, it uses pslibrary's PAW files with an added f projector. That projector was set by agreement with VASP, so a repeat in VASP isn't wholly independent.", "caveats": ["The learned potential treated Tb as Y. DFT has Tb with its 4f shell in the core, so the edges leave out any 4f levels.", "By our own rule, a cell is partly crystallised if its cations' strongest Bragg peak is over half a perfect crystal's. Glassy ones have 0.15 to 0.4 of it, and some lie between.", "The hybrid's gaps of these glasses can miss those of real films by about 2 eV either way. Silica's is 9.9 eV against a measured 8.9 (Afanas'ev and Stesmans, 2000)."], "quench_ps": 14.1, "partly_crystallised": false, "density_g_cm3": 5.567, "optical_permittivity_zz": 4.069, "gap_ev": {"r2scan": 4.033, "hse06": 5.098, "dielectric_dependent_pbe0": 5.805, "dielectric_dependent_pbe0_with_vibrations": 5.571}, "cations": {"Sc": {"anions_around": 5.542, "median_bond_angstrom": 2.086}, "Tb": {"anions_around": 6.438, "median_bond_angstrom": 2.332}}, "largest_force_left_ev_angstrom": 0.022, "structure_from_learned_potential": {"lattice_angstrom": [[11.097, 0.0, 0.0], [0.0, 11.097, 0.0], [0.0, 0.0, 11.097]], "sites_fractional": [["Sc", 0.7401, 0.5737, 0.6773], ["Sc", 0.7329, 0.7304, 0.4469], ["Sc", 0.5552, 0.5245, 0.8819], ["Tb", 0.324, 0.5687, 0.6199], ["Tb", 0.4033, 0.7634, 0.3385], ["O", 0.7812, 0.8235, 0.2959], ["O", 0.5256, 0.8508, 0.9644], ["Sc", 0.2738, 0.8617, 0.5881], ["O", 0.2934, 0.8143, 0.1728], ["O", 0.6581, 0.4212, 0.7393], ["O", 0.0116, 0.7433, 0.0663], ["O", 0.8734, 0.0629, 0.2128], ["O", 0.1677, 0.5076, 0.7545], ["Sc", 0.161, 0.6727, 0.1338], ["O", 0.3543, 0.1122, 0.1642], ["O", 0.6766, 0.2364, 0.923], ["O", 0.0648, 0.2269, 0.1287], ["O", 0.5475, 0.5094, 0.3085], ["Tb", 0.6687, 0.0547, 0.8355], ["O", 0.2423, 0.7007, 0.9698], ["Tb", 0.8214, 0.2201, 0.5991], ["O", 0.4143, 0.6073, 0.7892], ["Sc", 0.5911, 0.456, 0.468], ["O", 0.5272, 0.7392, 0.1944], ["Sc", 0.2319, 0.2481, 0.178], ["O", 0.8561, 0.6897, 0.5828], ["Tb", 0.9846, 0.1352, 0.8679], ["Sc", 0.1441, 0.8545, 0.8876], ["O", 0.9624, 0.2798, 0.7269], ["O", 0.6687, 0.6693, 0.81], ["O", 0.617, 0.0857, 0.1144], ["O", 0.4463, 0.379, 0.8676], ["O", 0.3577, 0.0283, 0.5841], ["Tb", 0.8613, 0.8835, 0.6622], ["O", 0.7411, 0.9145, 0.5004], ["Tb", 0.6399, 0.8872, 0.1535], ["Sc", 0.1104, 0.3647, 0.6599], ["Tb", 0.1973, 0.9755, 0.2249], ["O", 0.3237, 0.3437, 0.0595], ["O", 0.7911, 0.5903, 0.3342], ["Sc", 0.2984, 0.0727, 0.7516], ["O", 0.8978, 0.1401, 0.444], ["O", 0.9939, 0.483, 0.5707], ["O", 0.4472, 0.4138, 0.5665], ["O", 0.9855, 0.9012, 0.5145], ["Sc", 0.984, 0.3963, 0.1127], ["Sc", 0.5087, 0.1298, 0.2607], ["Sc", 0.9373, 0.9293, 0.0922], ["O", 0.8423, 0.042, 0.9747], ["O", 0.3028, 0.872, 0.7728], ["Sc", 0.7915, 0.3784, 0.8684], ["O", 0.6242, 0.618, 0.5389], ["O", 0.2136, 0.4224, 0.5148], ["Sc", 0.8974, 0.7005, 0.2176], ["O", 0.1038, 0.9671, 0.0335], ["O", 0.1303, 0.0245, 0.8004], ["O", 0.8853, 0.5345, 0.7948], ["O", 0.3009, 0.3557, 0.3046], ["O", 0.7952, 0.8066, 0.0646], ["Tb", 0.4984, 0.7913, 0.7744], ["Sc", 0.4146, 0.457, 0.1981], ["Tb", 0.5592, 0.0139, 0.5301], ["O", 0.5273, 0.9571, 0.331], ["O", 0.8482, 0.0634, 0.7369], ["O", 0.1381, 0.4974, 0.0885], ["O", 0.4558, 0.1209, 0.8323], ["Sc", 0.0811, 0.7821, 0.4247], ["Tb", 0.3043, 0.2355, 0.4733], ["Sc", 0.9016, 0.4768, 0.421], ["Tb", 0.4785, 0.23, 0.0042], ["O", 0.1634, 0.1474, 0.339], ["O", 0.9082, 0.2982, 0.9744], ["O", 0.0453, 0.6325, 0.321], ["O", 0.0226, 0.3846, 0.3165], ["O", 0.1588, 0.7043, 0.5819], ["O", 0.7035, 0.491, 0.981], ["O", 0.4094, 0.7546, 0.5556], ["O", 0.5485, 0.3178, 0.1698], ["O", 0.2975, 0.5983, 0.281], ["Sc", 0.0206, 0.6219, 0.6876], ["Sc", 0.8752, 0.9666, 0.379], ["Sc", 0.7791, 0.177, 0.0856], ["Tb", 0.2793, 0.4973, 0.9304], ["O", 0.4461, 0.5599, 0.038], ["O", 0.0176, 0.8776, 0.2704], ["O", 0.2373, 0.8694, 0.4032], ["O", 0.6263, 0.9154, 0.7052], ["O", 0.2565, 0.2398, 0.6752], ["O", 0.827, 0.3133, 0.2051], ["Sc", 0.1738, 0.4848, 0.3525], ["Sc", 0.4147, 0.7425, 0.052], ["O", 0.989, 0.7753, 0.8023], ["Sc", 0.98, 0.2032, 0.2948], ["Tb", 0.8517, 0.6635, 0.9446], ["Tb", 0.7004, 0.4644, 0.1812], ["Tb", 0.5031, 0.2892, 0.7084], ["O", 0.4922, 0.1871, 0.4309], ["O", 0.6395, 0.1593, 0.6493], ["O", 0.7611, 0.3879, 0.4951], ["O", 0.8785, 0.5504, 0.1131]]}, "structure_after_r2scan": {"lattice_angstrom": [[10.92, -0.088, -0.156], [-0.088, 11.169, 0.193], [-0.156, 0.193, 11.212]], "sites_fractional": [["Sc", 0.7332, 0.5819, 0.6808], ["Sc", 0.7325, 0.7279, 0.445], ["Sc", 0.5561, 0.5223, 0.8837], ["Tb", 0.3286, 0.5686, 0.6161], ["Tb", 0.4078, 0.7683, 0.341], ["O", 0.7833, 0.8242, 0.2978], ["O", 0.5287, 0.8537, 0.9679], ["Sc", 0.2714, 0.8614, 0.5862], ["O", 0.2973, 0.8185, 0.1713], ["O", 0.6531, 0.4269, 0.7372], ["O", 0.0189, 0.753, 0.0592], ["O", 0.8713, 0.0634, 0.213], ["O", 0.1707, 0.5055, 0.7508], ["Sc", 0.1641, 0.6738, 0.1351], ["O", 0.3528, 0.1152, 0.1638], ["O", 0.6717, 0.2373, 0.9162], ["O", 0.0608, 0.2302, 0.1333], ["O", 0.5507, 0.5, 0.3072], ["Tb", 0.6666, 0.0524, 0.8374], ["O", 0.2481, 0.7028, 0.972], ["Tb", 0.8224, 0.2152, 0.5987], ["O", 0.4143, 0.6067, 0.788], ["Sc", 0.5911, 0.4478, 0.4681], ["O", 0.5343, 0.7399, 0.2008], ["Sc", 0.231, 0.2487, 0.1814], ["O", 0.855, 0.6907, 0.5842], ["Tb", 0.9869, 0.1333, 0.875], ["Sc", 0.1395, 0.853, 0.8931], ["O", 0.9617, 0.2808, 0.7312], ["O", 0.6685, 0.6722, 0.8131], ["O", 0.614, 0.0905, 0.1149], ["O", 0.4419, 0.3797, 0.8698], ["O", 0.3533, 0.0313, 0.5823], ["Tb", 0.8638, 0.8849, 0.6621], ["O", 0.7394, 0.9119, 0.4986], ["Tb", 0.6443, 0.8927, 0.154], ["Sc", 0.1122, 0.3645, 0.6589], ["Tb", 0.1998, 0.9768, 0.223], ["O", 0.3195, 0.3462, 0.0601], ["O", 0.7935, 0.5928, 0.335], ["Sc", 0.2938, 0.0678, 0.7485], ["O", 0.8968, 0.1369, 0.4453], ["O", 0.99, 0.4832, 0.5732], ["O", 0.4442, 0.4052, 0.5637], ["O", 0.9902, 0.8976, 0.5133], ["Sc", 0.9823, 0.3983, 0.113], ["Sc", 0.5112, 0.1316, 0.2612], ["Sc", 0.9365, 0.9323, 0.0946], ["O", 0.8349, 0.0429, 0.9777], ["O", 0.2965, 0.8709, 0.7692], ["Sc", 0.794, 0.3779, 0.8621], ["O", 0.6197, 0.6131, 0.5327], ["O", 0.2106, 0.4243, 0.5123], ["Sc", 0.8961, 0.7029, 0.2171], ["O", 0.0994, 0.979, 0.0327], ["O", 0.1258, 0.0205, 0.8022], ["O", 0.8842, 0.5363, 0.7935], ["O", 0.3006, 0.3568, 0.3049], ["O", 0.7965, 0.8016, 0.07], ["Tb", 0.4941, 0.7936, 0.7805], ["Sc", 0.4147, 0.4554, 0.1963], ["Tb", 0.5565, 0.0112, 0.5312], ["O", 0.5241, 0.9565, 0.3306], ["O", 0.8507, 0.0605, 0.7414], ["O", 0.1387, 0.5008, 0.0908], ["O", 0.4508, 0.1157, 0.8354], ["Sc", 0.0809, 0.78, 0.4217], ["Tb", 0.3063, 0.2357, 0.4755], ["Sc", 0.9018, 0.4737, 0.4207], ["Tb", 0.4714, 0.2261, 0.0052], ["O", 0.1638, 0.1463, 0.3395], ["O", 0.9085, 0.2991, 0.9754], ["O", 0.0521, 0.6343, 0.3161], ["O", 0.0207, 0.3847, 0.3175], ["O", 0.1603, 0.7015, 0.5783], ["O", 0.7114, 0.4859, 0.9773], ["O", 0.4132, 0.7626, 0.5603], ["O", 0.548, 0.3163, 0.1671], ["O", 0.3041, 0.5989, 0.275], ["Sc", 0.0197, 0.6198, 0.6856], ["Sc", 0.876, 0.9659, 0.3802], ["Sc", 0.7776, 0.1807, 0.0824], ["Tb", 0.2779, 0.5024, 0.9303], ["O", 0.4561, 0.5613, 0.038], ["O", 0.0159, 0.8768, 0.2681], ["O", 0.2386, 0.8679, 0.3997], ["O", 0.6282, 0.9141, 0.7061], ["O", 0.2567, 0.2382, 0.6756], ["O", 0.8258, 0.3122, 0.201], ["Sc", 0.1764, 0.4849, 0.3476], ["Sc", 0.4204, 0.7418, 0.0586], ["O", 0.991, 0.7718, 0.8011], ["Sc", 0.979, 0.2036, 0.2969], ["Tb", 0.8532, 0.664, 0.9441], ["Tb", 0.6996, 0.4636, 0.1785], ["Tb", 0.5006, 0.2871, 0.7156], ["O", 0.495, 0.1856, 0.4271], ["O", 0.6366, 0.1584, 0.652], ["O", 0.7608, 0.3789, 0.4877], ["O", 0.8819, 0.5547, 0.1167]]}, "run_times": ["r²SCAN and HSE06 on the channel's crystal in our DFT code (8 atoms): 26 s on 16 vCPUs (Intel Xeon).", "melt, quench and vibrations of the glass with PET-MAD, 6 runs (100 atoms): 1,749 to 2,711 s each on 4 vCPUs (AMD EPYC).", "r²SCAN relaxation of the glass in our DFT code, 6 runs (100 atoms): 180 to 730 s each on 16 vCPUs (AMD EPYC, Intel Xeon).", "levels of the glass in our DFT code, once with HSE06 and twice with dielectric-dependent PBE0, 6 runs (100 atoms): 211 to 545 s each on 16 vCPUs (AMD EPYC, Intel Xeon).", "melt and quench of the insulator on the channel with PET-MAD, 10 runs (219 atoms): 532 to 1,207 s each on 16 vCPUs (AMD EPYC, Intel Xeon).", "r²SCAN relaxation of the stack in our DFT code, 10 runs (219 atoms): 108 to 505 s each on 16 vCPUs (AMD EPYC, Intel Xeon)."]}